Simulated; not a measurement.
{"formula": "Cd4TeSe3", "space_group": "Pmm2", "property": "Seebeck coefficient against doping and temperature", "of": {"carriers": "electrons"}, "method": {"name": "Boltzmann equation at a constant relaxation time, on r²SCAN's bands with spin–orbit coupling and without rVV10", "program": "The DFT code and BoltzTraP2 26.3.1", "known_error": "In our tests on 18 doped crystals with gaps under 1 eV in r²SCAN, it missed 76 measured coefficients by 24 μV/K in the median, and nine in ten by under 100. Our checks add no k-points between the lines that a note describes, so a value can occasionally be off by several times what they show, above all where many bands cross near an edge, as in a supercell."}, "notes": ["Each mass is that of one parabolic band with as many electrons and the same conductivity or Seebeck coefficient. Those are of the electrons alone, and count the undoped crystal's own among them.", "The values without an axis are for grains of all orientations side by side.", "While one sign of carrier conducts, the coefficient depends on how the relaxation time changes with energy, and not on its length. The second set of values has scattering in proportion to the density of states, which in doped crystals missed measurements by more, nearly always falling short, and sometimes had the wrong sign.", "The highest power factor is sought among the dopings of 10¹⁷ to 10²¹ per cm³ that give the coefficient the carriers' own sign, and leave the Fermi level within 0.5 eV of the gap.", "Doping only moves the Fermi level in the static crystal's bands, which is crude at 10²¹ per cm³. Phonon drag and polarons are left out, and whether the crystal can be so doped or so heated isn't calculated.", "The remaining notes are on the crystal's structure and ground state.", "Without spin–orbit coupling, a narrow gap in r²SCAN+rVV10 of a compound of Sb, Te, Hg or Tl can be too wide as well as too narrow.", "With spin–orbit coupling a gap in r²SCAN+rVV10 is usually too narrow, so it needn't be nearer the real one than the gap without."], "structure": {"cell": {"a": 4.391, "b": 8.786, "c": 6.187}, "sites": [["Cd", "1a", 0, 0, 0], ["Cd", "1b", 0, 0.5, 0.038], ["Cd", "2h", 0.5, 0.2616, 0.5377], ["Te", "1c", 0.5, 0, 0.2792], ["Se", "1d", 0.5, 0.5, 0.278], ["Se", "2g", 0, 0.2585, 0.7789]], "relaxed_in": "r²SCAN+rVV10", "starting_structure": "a calculated one from the Materials Project"}, "values": {"net_doping_per_cm3": [1e+18, 1e+19, 1e+20, 1e+21], "seebeck_coefficient_microvolt_per_K": {"300 K": [-197, -65, null, null], "600 K": [-287, -122, null, null], "900 K": [-339, -168, null, null]}, "seebeck_coefficient_with_scattering_by_density_of_states_microvolt_per_K": {"300 K": [-148, -30, null, null], "600 K": [-227, -68, null, null], "900 K": [-277, -104, null, null]}, "seebeck_coefficient_by_axis_microvolt_per_K": {"a": {"300 K": [-196, -64, null, null], "600 K": [-287, -121, null, null], "900 K": [-332, -167, null, null]}, "b": {"300 K": [null, -65, null, null], "600 K": [-288, -122, null, null], "900 K": [-343, -168, null, null]}, "c": {"300 K": [-197, -65, null, null], "600 K": [-288, -122, null, null], "900 K": [-341, -169, null, null]}}, "conductivity_over_relaxation_time_1e18_per_ohm_m_s": {"300 K": [0.27, 2.3, null, null], "600 K": [0.24, 2.2, null, null], "900 K": [0.23, 2.0, null, null]}, "conductivity_over_relaxation_time_by_axis_1e18_per_ohm_m_s": {"a": {"300 K": [0.28, 2.3, null, null], "600 K": [0.25, 2.2, null, null], "900 K": [0.23, 2.0, null, null]}, "b": {"300 K": [null, 2.3, null, null], "600 K": [0.24, 2.2, null, null], "900 K": [0.23, 2.0, null, null]}, "c": {"300 K": [0.27, 2.3, null, null], "600 K": [0.25, 2.2, null, null], "900 K": [0.23, 2.0, null, null]}}, "undoped_seebeck_coefficient_microvolt_per_K": {"600 K": -465, "900 K": -320}, "undoped_seebeck_coefficient_with_scattering_by_density_of_states_microvolt_per_K": {"600 K": -640, "900 K": -422}, "undoped_seebeck_coefficient_by_axis_microvolt_per_K": {"a": {"600 K": -246, "900 K": -175}, "b": {"600 K": -661, "900 K": -446}, "c": {"600 K": -557, "900 K": -378}}, "undoped_conductivity_over_relaxation_time_1e18_per_ohm_m_s": {"600 K": 0.002, "900 K": 0.044}, "undoped_conductivity_over_relaxation_time_by_axis_1e18_per_ohm_m_s": {"a": {"600 K": 0.0024, "900 K": 0.051}, "b": {"600 K": 0.0018, "900 K": 0.04}, "c": {"600 K": 0.0019, "900 K": 0.042}}, "undoped_carriers_of_each_sign_per_cm3": {"600 K": 6900000000000000.0, "900 K": 1.7e+17}, "fermi_level_above_the_conduction_band_bottom_eV": {"300 K": [0.02, 0.16, null, null], "600 K": [-0.03, 0.14, null, null], "900 K": [-0.11, 0.11, null, null]}, "conductivity_mass_in_electron_masses": {"300 K": [0.1, 0.12, null, null], "600 K": [0.12, 0.13, null, null], "900 K": [0.13, 0.14, null, null]}, "seebeck_mass_in_electron_masses": {"300 K": [0.093, 0.1, null, null], "600 K": [0.099, 0.11, null, null], "900 K": [0.11, 0.11, null, null]}, "highest_power_factor_over_relaxation_time_1e10_W_per_m_K2_s": {"300 K": 1.2, "600 K": 3.2, "900 K": 5.9}, "doping_at_that_power_factor_per_cm3": {"300 K": 2e+18, "600 K": 8e+18, "900 K": 2e+19}, "seebeck_coefficient_at_that_power_factor_microvolt_per_K": {"300 K": -138, "600 K": -133, "900 K": -132}, "gap_of_these_bands_eV": 0.76}, "ground_state": {"method": "r²SCAN+rVV10", "program": "dft", "energy_above_hull_meV_per_atom": 8, "magnetic_order": "none"}, "notes_on_the_results": {"notes": ["The bands have a gap of 0.76 eV, against a gap of 0.88 eV without spin–orbit coupling.", "Within 0.3 eV of their bottom, the conduction bands have minima at Γ (one valley).", "The sums count the calculated bands' states within 1.2 eV of the band edges, with BoltzTraP2's limit on the Fermi function's argument (fd._FD_XMAX) set to 60. For the second set, our script finds the mean squared velocity at each energy in bins of 0.005 meV, on up to eight randomly shifted k-meshes.", "BoltzTraP2 interpolated the bands from 486 k-points that symmetry leaves distinct, and misses further points near the edges by about 1 meV. The crystal's lattice planes lie up to 8.8 Å apart, so each k-point near a band edge was put on a line of 12 across the zone, at right angles to those planes. As a check, the sums were repeated with lines of half as many, and with a Fourier series that is smoother from one line to the next, each time with other random shifts. That changes the given tables of Seebeck coefficients and conductivities by 4% or less, with a coefficient's size taken as at least 86 μV/K and at most 500. Any that it changes by over 5%, or doesn't give, is null, as is an axis's coefficient wherever its conductivity is. So is any mass or power factor that rests on one, or itself changes by over 10%, or whose best doping isn't settled.", "The undoped values hang on the gap, and the coefficient above all on the assumption that electrons and holes have the same relaxation time. At 600 K they hold only for a perfect crystal, since a real one's defects can outnumber so few carriers. At 300 K so few carriers cross the gap that they aren't given.", "A Seebeck coefficient is also null where the Fermi level would lie over 0.5 eV beyond the gap, which wasn't calculated."]}, "run_times": {"this_property": ["r²SCAN single point, 2 runs (8 atoms): 9 s (54 k-points) and 18 s (144 k-points) on 4 vCPUs (Intel Xeon 6975P-C).", "r²SCAN single point with band energies, 2 runs (8 atoms, 96 k-points): 12 s (bands at 4 k-points) and 19 s (bands at 126 k-points) on 4 vCPUs.", "r²SCAN+SOC single point with band energies, 4 runs (8 atoms, 80 k-points): from 24 s (bands at 36 k-points) to 70 s (bands at 87 k-points) on 16 vCPUs, summing to 2.9 min.", "r²SCAN+SOC single point with band energies, 2 runs (8 atoms, 80 k-points, bands at 146 k-points): 2.9 to 4.4 min each on 4 vCPUs (Intel Xeon).", "BoltzTraP2, band interpolation and Boltzmann transport, 3 runs (8 atoms, 10 bands): from 24 s to 30 s (both of those: 486 irreducible k-points) on 4 vCPUs (AMD EPYC), summing to 82 s.", "BoltzTraP2, band interpolation and search for valleys (8 atoms, 10 bands, 200 irreducible k-points): 7 s on 4 vCPUs (Intel Xeon).", "Together these used 85 vCPU-minutes."]}}